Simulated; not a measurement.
{"formula": "LiNiPaO4", "space_group": "Imma", "property": "band gap", "method": {"name": "HSE06, without phonons or spin–orbit coupling, but for the values that name the coupling", "program": "dft", "known_error": "In our tests on 44 magnetic insulators of 3d metals, HSE06 missed the measured gap, mostly an edge of absorption, by 0.7 eV on average, and was usually too wide."}, "notes": ["Whether the gap is direct is judged in the zone of the magnetic cell, which is twice as large as the crystal's primitive cell and folds its bands.", "Excitations within a partly filled d shell can absorb light far below this gap.", "That is with the moments along c, and is only an estimate, since a magnet's band edges may be other states in the two methods.", "The remaining notes are on the crystal's structure and ground state.", "Few compounds of Pa have been made, so a missing competing phase is likelier than usual.", "r²SCAN+U can choose the wrong magnetic order, or give one to a crystal that really has none."], "values": {"band_gap_eV": 4.6, "gap_type": "direct", "least_direct_gap_eV": 4.6, "band_gap_with_spin_orbit_eV": 4.42, "sizes_of_the_largest_moments_within_atomic_spheres_μB": {"Ni": 1.69}}, "structure": {"cell": {"a": 6.021, "b": 7.145, "c": 8.282}, "sites": [["Li", "4e", 0, 0.25, 0.6176], ["Ni", "4c", 0.25, 0.25, 0.25], ["Pa", "4a", 0, 0, 0], ["O", "8h", 0, 0.0435, 0.2495], ["O", "8i", 0.2243, 0.25, 0.9951]], "relaxed_in": "r²SCAN+U (U = 2.4 eV on Ni)", "starting_structure": "a calculated one from the Alexandria database"}, "ground_state": {"method": "r²SCAN+U", "program": "dft", "energy_above_hull_meV_per_atom": 128, "band_gap_eV": 3.07, "band_gap_with_spin_orbit_eV": 2.89, "magnetic_order": "antiferromagnetic"}, "notes_on_the_results": {"notes": ["The gap with spin–orbit coupling is HSE06's, less the 0.18 eV that the coupling takes from the gap in r²SCAN+U on this structure."]}, "run_times": {"this_property": ["HSE06 single point with band energies (28 atoms, 3×3×3 k-mesh, bands at 7 k-points, spin-polarised): 8.2 min on 16 vCPUs (Intel Xeon)."]}}